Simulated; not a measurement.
{"formula": "Fe3Pt12Al", "space_group": "P4/mmm", "property": "relaxed structure and formation energy", "method": {"name": "r²SCAN", "program": "our DFT code", "known_error": "On magnetic metals in our tests, it missed measured formation enthalpies by 0.08 eV per atom and volumes by 2% on average. Its competing phases and elements may have used any of our builds. Put on one zero, their energies agreed within 0.13 meV per atom in nine of ten, but about one magnetic run in fifty ended in another state."}, "notes": ["A learned potential took the relaxation's first steps, and DFT finished it. No distortion of lower symmetry was looked for, except any that an order of spins or orbitals brings, so the crystal may be unstable against one.", "The values with spin–orbit coupling rest on a further run, with no atom moved and the spins started along c. All the others leave it out. In our tests on six compounds, our DFT code and VASP differed by 0.01 eV per atom on average in the coupling's effect on the formation energy.", "The hull is built from a list of measured and predicted phases of these elements, in the same method. Most of those were relaxed by a learned potential and then loosely by DFT, which in a few left the potential's cell as it was.", "In our tests the cohesive energies of 22 transition metals missed by 0.4 eV per atom on average, and a compound carries its elements' errors in proportion.", "The states at the Fermi level are averaged over about 0.1 eV.", "A label such as Fe1 counts that element's sites, in the structure's order.", "The formation energy is relative to ferromagnetic bcc Fe, fcc Pt and fcc Al.", "Our list of phases has no other structure of this formula, so none was compared.", "r²SCAN puts the magnetic metals Cr, Fe and Co too low in energy beside many of their compounds, so one that has been made can seem unstable, most of all where that element is among its competing phases. In our tests, the formation energies of CoSb, Co₂P, Zr₂Co, HfCo₂, FeGe, FeSi and Cr₃Si lay about 0.1 to 0.2 eV per atom above measured ones, but those of Pt's alloys with Cr or Fe (CrPt₃, FePt, FePt₃ and Fe₃Pt) lay about as far below.", "r²SCAN can give a metal moments that are too large, or that the real one lacks, and can choose the wrong order."], "caution": "Some of these results are doubtful; see the notes after them.", "structure": {"cell": {"a": 3.88, "c": 15.588}, "sites": [["Fe", "1a", 0, 0, 0], ["Fe", "2g", 0, 0, 0.2503], ["Pt", "1c", 0.5, 0.5, 0], ["Pt", "1d", 0.5, 0.5, 0.5], ["Pt", "2h", 0.5, 0.5, 0.2501], ["Pt", "4i", 0, 0.5, 0.1249], ["Pt", "4i", 0, 0.5, 0.3749], ["Al", "1b", 0, 0, 0.5]], "relaxed_in": "r²SCAN", "before_relaxation": {"source": "a calculated one from the Alexandria database", "space_group": "P4/mmm", "cell": {"a": 3.929, "c": 15.574}, "sites": [["Fe", "1a", 0, 0, 0], ["Fe", "2g", 0, 0, 0.2505], ["Pt", "1c", 0.5, 0.5, 0], ["Pt", "1d", 0.5, 0.5, 0.5], ["Pt", "2h", 0.5, 0.5, 0.2495], ["Pt", "4i", 0, 0.5, 0.1248], ["Pt", "4i", 0, 0.5, 0.3741], ["Al", "1b", 0, 0, 0.5]]}}, "values": {"formation_energy_eV_per_atom": -0.404, "energy_above_hull_meV_per_atom": 3, "cohesive_energy_eV_per_atom": 5.76, "band_gap_eV": 0.0, "states_at_fermi_level_per_eV_per_atom": 0.69, "unenhanced_sommerfeld_coefficient_mJ_per_K2_per_mol_of_atoms": 1.63, "density_g_per_cm3": 17.94, "volume_Å3_per_atom": 14.67, "magnetic_order": "antiferromagnetic", "kind_of_order_is_decided_in_this_method": true, "net_moment_μB_per_formula_unit": 0.0, "formation_energy_with_spin_orbit_eV_per_atom": -0.382, "band_gap_with_spin_orbit_eV": 0.0, "states_at_fermi_level_with_spin_orbit_per_eV_per_atom": 0.74, "dimensions_of_bonding": 3, "is_polar": false, "nearest_neighbours_Å": {"Fe–Pt": 2.74, "Pt–Al": 2.74, "Pt–Pt": 2.74}, "neighbours": {"Fe1 and Fe2": "12 Pt at 2.74 to 2.75 Å [cuboctahedron]", "Pt1, Pt3 and Pt4": "4 Fe at 2.74 to 2.75 Å and 8 Pt at 2.74 to 2.75 Å [cuboctahedron]", "Pt2": "4 Al at 2.74 Å and 8 Pt at 2.75 Å [cuboctahedron]", "Pt5": "8 Pt (4 at 2.74 and 4 at 2.75 Å), 2 Fe at 2.75 Å and 2 Al at 2.75 Å [cuboctahedron]", "Al": "12 Pt (4 at 2.74 and 8 at 2.75 Å) [cuboctahedron]"}, "shortest_distances_of_other_pairs_Å": {"Fe–Fe": 3.88, "Al–Al": 3.88, "Fe–Al": 3.89}, "lowest_mixture_of_other_formulas": [{"formula": "FePt3", "space_group": "Pm-3m", "share_of_atoms": 0.75, "formation_energy_eV_per_atom": -0.297, "structure_is_from": "the Materials Project"}, {"formula": "Pt3Al", "space_group": "P4/mbm", "share_of_atoms": 0.25, "formation_energy_eV_per_atom": -0.736, "structure_is_from": "the Materials Project"}], "energy_above_that_mixture_meV_per_atom": 3}, "notes_on_the_results": {"notes": ["The relaxed crystal is itself among the listed phases, one from Alexandria.", "In its magnetic order, a distortion strains the crystal by up to 0.5%, which is averaged out in the structure that is given."]}, "run_times": {"relaxation_and_ground_state": ["The learned potential PET-OMat, first guess at the structure, which DFT may not use (16 atoms): 11 s on 4 vCPUs (AMD EPYC).", "Our DFT code, r²SCAN single point, 4 runs (16 atoms): from 13 s (243 k-points, light settings) to 33 s (200 k-points, spin-polarised, light settings) on 4 vCPUs, summing to 90 s.", "Our DFT code, r²SCAN single point, 19 runs (spin-polarised): from 9 s (16 atoms, 243 k-points, light settings) to 2.1 min (32 atoms, 576 k-points) on 16 vCPUs, summing to 10 min.", "Our DFT code, r²SCAN relaxation, 5 runs (spin-polarised): from 18 s (16 atoms, 196 k-points, 5 steps) to 62 s (16 atoms, 864 k-points, 4 steps) on 16 vCPUs, summing to 3.2 min.", "Our DFT code, r²SCAN single point with band energies (32 atoms, 576 k-points, bands at 112 k-points, spin-polarised): 2.4 min on 16 vCPUs (AMD EPYC).", "Our DFT code, r²SCAN single point with density of states (32 atoms, 40 k-points, 320-point k-mesh for the density of states, spin-polarised): 47 s on 16 vCPUs (AMD EPYC).", "Our DFT code, r²SCAN+SOC single point with density of states (32 atoms, 40 k-points, 320-point k-mesh for the density of states): 3.7 min on 16 vCPUs (AMD EPYC).", "Together these used 5.5 vCPU-hours."]}}